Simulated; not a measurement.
{"formula": "ZrCoIrAl", "space_group": "F-43m", "property": "optical response and colour of a metal", "method": {"name": "r²SCAN", "program": "dft", "known_error": "In our tests on 21 metals, its reflectance near 633 nm missed the measured one by 4 percentage points in the median, but by 19 to 28 in copper, TiN and AuAl₂, and in an earlier test by 38 in VN."}, "notes": ["The spectrum is that of independent particles, without local fields or spin–orbit coupling. The free electrons' damping isn't calculated, but taken as 0.1 eV. The transitions between bands are smeared by 0.1 eV, and their lifetimes, which would smooth peaks and dips, are left out.", "A reflectance is a flat surface's at normal incidence, and the colour is that of its mirror reflection in daylight. They and ε are means over polarisations. The film is free-standing and has that mean ε, and the sunlight is AM1.5G. The sphere is far smaller than the wavelength, and a value for a range is a mean over photon energy.", "These are the figures of the magnetic order that is given, and can change much with that order. The plasma energy and colour can be far off if the moments are false. Its magnetic order, with its orbitals, has less symmetry than the structure, and so adds to any difference between polarisations. Domains, or warmth, would average that part out.", "The lowest plasmon is taken as the first energy at which ε₁ rises through zero with an ε₂ under 2, or under 5 if that zero is sharp. The strongest peak of energy loss can lie far higher. Over 8 eV ε₁ often grazes zero, so the plasmon can be many eV wide, and another zero could have counted. Its energy hasn't been tested against measurement.", "The remaining notes are on the crystal's structure and ground state.", "r²SCAN can give a metal moments that are too large, or that the real one lacks, and can choose the wrong order."], "structure": {"cell": {"a": 6.231}, "sites": [["Zr", "4a", 0, 0, 0], ["Co", "4c", 0.25, 0.25, 0.25], ["Ir", "4d", 0.75, 0.75, 0.75], ["Al", "4b", 0.5, 0.5, 0.5]], "relaxed_in": "r²SCAN", "starting_structure": "a calculated one from the Open Quantum Materials Database"}, "values": {"unscreened_plasma_energy_of_free_electrons_eV": 3.3, "lowest_plasmon_eV": 16.4, "interband_onset_eV": null, "reflectance_percent": {"450 nm": 47, "550 nm": 45, "633 nm": 42, "650 nm": 42}, "permittivity_at_633_nm": {"ε1": 14, "ε2": 13}, "interband_ε2": {"0.5 eV": 31, "0.75 eV": 29, "1 eV": 14, "1.25 eV": 11, "1.5 eV": 9.9, "2 eV": 13, "3 eV": 16, "5 eV": 13}, "colour_CIELAB": {"L*": 72, "a*": -2, "b*": -2, "C*": 3}, "sunlight_absorbed_by_an_opaque_piece_percent": 55, "daylight_through_a_10_nm_film_percent": 26, "width_of_hyperbolic_range_eV": null, "absorption_of_a_small_sphere_in_water_um2_per_um3": {"400 to 700 nm": 8.3, "700 to 1350 nm": 5.9}, "mean_interband_ε2_from_800_to_2500_nm": 19}, "ground_state": {"method": "r²SCAN", "program": "dft", "energy_above_hull_meV_per_atom": 0, "magnetic_order": "antiferromagnetic"}, "notes_on_the_results": {"notes": ["The free electrons' plasma energy is 3.30 eV (3.4 at 19° from a, 3.4 at 19° from b and 3.2 along c). The mean ε₁ first rises through zero at 1.05 eV, but with an ε₂ of 13 that is too damped to count as a plasmon. The lowest zero that is sharp, or has little loss, is the plasmon at 16.40 eV.", "Up to 8 eV, the mean ε₂ of the transitions between bands has local peaks of 34 at 0.6 eV and 21 at 3.8 eV. It is already over 1 at 0.3 eV, the lowest energy that is looked at, so no onset is given. A clear window, in which it stays under 1 just above the plasmon, is looked for only where the plasmon lies under 5 eV.", "Between 0.5 and 5 eV, a small sphere of it in water absorbs with its most prominent peak at 1.08 eV, where its cross-section for each volume is 8.2 μm² per μm³ and ε is 1.3 + 12i for the polarisation that absorbs most. By 5 eV that cross-section has risen further, to 39. The sphere's plasmon needs ε₁ near −3.5 and a small ε₂.", "From 0.54 eV to 0.73 eV, ε₁ is negative for one polarisation and positive for another, and that is the widest of several such stretches. But to count as hyperbolic it has to be larger in size than ε₂ in both, and no such range is 0.05 eV wide. Within that stretch it comes nearest at 0.61 eV, where ε is −4.9 + 40i along a and 1.9 + 35i along c.", "The order of its spins splits polarisations that the structure makes alike, so its contrast between polarisations and any hyperbolic range may owe something to that order, and aren't given as values."]}, "run_times": {"this_property": ["r²SCAN single point with independent-particle optics (8 atoms, 720 k-points, 180-point k-mesh for the optics, 118 bands, k·p interpolation between the k-points, spin-polarised): 2.1 min on 4 vCPUs (AMD EPYC)."]}}